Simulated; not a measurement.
{"formula": "ScRu3Ga2", "space_group": "P-3m1", "property": "electric field gradients and quadrupole couplings", "method": {"name": "r²SCAN", "program": "dft", "known_error": "In our tests on 74 crystals, 83 quadrupole couplings of various elements lay typically 10% from the measured ones, and within 25% four times in five, though small ones can be far off."}, "notes": ["The gradients are for atoms at rest. Vzz is the tensor's principal value of largest size. A coupling is the size of eQVzz/h, for the isotope's tabulated quadrupole moment Q (Stone, IAEA, INDC(NDS)-0833, 2021). A site's number counts its element's sites in the structure's order."], "caution": "Some of these results are doubtful; see the notes after them.", "values": {"sites": {"Sc": {"Vzz_1e21_V_per_m2": 0.44, "asymmetry": 0.0, "isotope": "45Sc", "quadrupole_coupling_size_MHz": 2.36, "highest_NQR_line_MHz": 0.505}, "Ru1": {"Vzz_1e21_V_per_m2": 2.22, "asymmetry": 0.0, "isotope": "101Ru", "quadrupole_coupling_size_MHz": 24.7, "highest_NQR_line_MHz": 7.42}, "Ru2": {"Vzz_1e21_V_per_m2": 3.68, "asymmetry": 0.0, "isotope": "101Ru", "quadrupole_coupling_size_MHz": 40.9, "highest_NQR_line_MHz": 12.3}, "Ga": {"Vzz_1e21_V_per_m2": -0.01}}}, "structure": {"cell": {"a": 4.356, "c": 5.237}, "sites": [["Sc", "1a", 0, 0, 0], ["Ru", "1b", 0, 0, 0.5], ["Ru", "2d", "1/3", "2/3", 0.1937], ["Ga", "2d", "1/3", "2/3", 0.6893]], "relaxed_in": "r²SCAN", "starting_structure": "a guess, made by putting other elements into another crystal's structure, and relaxing or resizing it with learned potentials"}, "ground_state": {"method": "r²SCAN", "program": "dft", "energy_above_hull_meV_per_atom": 0, "magnetic_order": "none"}, "notes_on_the_results": {"notes": ["At Ga, a coarser mesh of k-points changes the gradient by 83%.", "By Löwdin's projections, Ga's p orbital along the axis of Vzz holds 0.77 electrons, and the two across it 0.77 each on average. These counts move charge from anions to cations, so they compare only between sites with like neighbours, and to about 0.03 electron. In our tests an imbalance of under 0.2 electron followed the gradient poorly.", "At Sc, Ru1 and Ru2, a coarser mesh of k-points may change the gradient by up to a quarter, or by 0.04 × 10²¹ V/m² where it is small.", "At Ga the asymmetry comes out as 0.00, with Vzz along c (towards a neighbouring Ru), and 69Ga's coupling and highest NQR line as 0.043 and 0.022 MHz. Only Vzz is given as a value, and it shows only that the gradient is near zero, since in a metal so small a one may be mostly the k-mesh's noise.", "The remaining notes are on the crystal's structure and ground state.", "Learned potentials relaxed some other structures of this formula and put them higher, and DFT didn't calculate them, so one may still be lower."]}, "run_times": {"this_property": ["r²SCAN single point with electric field gradients (6 atoms, 5,808 k-points): 14 s on 16 vCPUs (AMD EPYC).", "r²SCAN single point with electric field gradients (6 atoms, 2,304 k-points): 14 s on 4 vCPUs (AMD EPYC).", "r²SCAN single point (6 atoms, 1,152 k-points): 15 s on 4 vCPUs (AMD EPYC).", "Together these used 5.7 vCPU-minutes."]}}